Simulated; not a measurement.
{"material": "amorphous SiO₂/largely crystalline HfO₂ with an oxide layer of 75% Na and 25% Ta", "family": "dipole layers between amorphous silica and largely crystalline hafnia", "design": {"dopant": "Na", "codopant": "Ta", "share": 25}, "added_cations_1e14_per_cm2": {"Na": 5.44, "Ta": 1.81}, "method": "Learned potentials made this structure. NEP89 quenched the two films, and PET-MAD relaxed them, and then, with every mass set to 25 u, melted the middle of the stack at 5000 K, held it at 3200 K for 4.5 ps, cooled it to 1400 K in 9 ps and then to 100 K, and relaxed it. r²SCAN at 500 eV (PAW, Γ point, dipole correction) then relaxed it for up to 12 steps, towards 0.12 eV/Å. Atoms tagged 0 stayed where the potentials put them, and those tagged 2 moved as one body. The undoped stacks' and crystalline oxides' values were calculated beforehand in the DFT code, with the same PAW files. A threshold shift is the vacuum step of a blank, which is the same stack with a layer of HfO₂, less this stack's.", "check_against_measurements": "This method missed its check: for six elements, differences between mean shifts were 0.32 V off, where 0.25 was allowed and predicting no change gives 0.44. That supports a large change's direction, and not its size. The other quantities are unchecked. No measured shift was compared for Na.", "limits": "There is no silicon channel, gate metal or fixed charge, and the layer was put at the interface by hand. The potentials have no explicit long-range electrostatics. PET-MAD's energies favour large dipoles more than r²SCAN's do, so it probably exaggerates differences between layers. The slab's free faces can set its gap. The melt's height is fixed by an assumed volume for each oxide, which the added thickness mostly repeats.", "note": "This is one small glass. Its step scatters from glass to glass by 0.6 to 1.2 V, depending on the layer, so only the mean of many is a prediction. A state's shares are as the DFT code divides it among the atoms, and another division would give other shares.", "zero_of_the_shifts": "The blank only adds HfO₂ to HfO₂, which should shift nothing, yet its vacuum step lies 0.26 ± 0.05 V from that of the stack with no layer, for an unknown cause. So the zero of these shifts is unsure by about that much, and those from the blank were mostly more negative than the measured ones.", "threshold_shift_of_all_cells_V": {"mean": -1.334, "standard_error": 0.088, "cells": 127, "mean_from_the_stack_with_no_layer": -1.066}, "r2SCAN": {"vacuum_step_hafnia_less_silica_eV": 0.233, "slab_gap_eV": 4.048, "highest_filled_state_shares": {"O": 0.95, "Si": 0.0, "Hf": 0.05, "Na": 0.0, "Ta": 0.0}, "lowest_empty_state_shares": {"O": 0.66, "Si": 0.31, "Hf": 0.0, "Na": 0.03, "Ta": 0.01}, "threshold_shift_V": -1.783, "largest_force_left_eV_per_angstrom": 0.054, "dopants": {"Na": {"effective_coordination_number": 4.34, "oxygen_bond_angstrom": 2.374, "share_of_its_oxygens_on_Si": 0.58, "share_of_its_oxygens_on_Hf": 0.46}, "Ta": {"effective_coordination_number": 4.88, "oxygen_bond_angstrom": 1.956, "share_of_its_oxygens_on_Si": 0.42, "share_of_its_oxygens_on_Hf": 0.5}}, "Si_O_Si_bridges": 44, "oxygens_on_one_Si": 8, "O_O_bonds": 0}, "structure_from_the_learned_potentials": {"cell_angstrom": [10.5, 10.5, 29.0], "elements": "O O Si O O O O O O O Si O O O Si Si O O Si Si O O Si Si O O Si O Si Si O Si Si Si Si Si O Si Si O Si O Si O O O O O Si O O O O O O Si O O O O O O O Si O O Si O O O O O Hf O O Hf O O O O O Hf Hf Hf O Hf O O O O Hf O O O Hf O O Hf Hf O O O O O O O Hf O O O Hf Hf Hf O O O O O O O O Hf O O O Hf Hf Hf O Hf O Hf O O Hf O O O O Hf Hf Hf O O O Na Na Ta Na O O Ta Na O Na O Na O O O", "tags": "0101110100101101000010010111110001110000000001010000111101111101111110002112122122111122222122111122112112122111211221212211211212222112112212211111111111111111", "positions_angstrom": [[8.918, 8.432, 8.659], [3.106, 0.186, 12.379], [9.775, 1.052, 7.425], [7.827, 9.977, 10.462], [10.097, 9.158, 15.209], [5.569, 0.55, 11.36], [4.837, 8.443, 8.257], [1.569, 8.42, 12.483], [6.283, 1.078, 8.873], [0.777, 1.049, 6.838], [6.292, 6.246, 11.255], [5.702, 6.305, 5.828], [1.028, 10.221, 10.749], [4.998, 6.549, 10.262], [7.134, 6.383, 6.701], [1.608, 10.033, 12.248], [3.78, 4.45, 5.574], [2.109, 9.531, 5.713], [1.842, 8.138, 6.554], [5.511, 2.351, 8.227], [8.898, 6.921, 15.979], [2.535, 3.349, 7.527], [4.111, 5.93, 6.224], [8.049, 3.733, 10.711], [6.579, 3.515, 8.004], [0.731, 0.266, 13.347], [0.546, 1.14, 10.173], [3.299, 5.251, 12.498], [10.238, 7.493, 15.269], [8.459, 8.471, 10.247], [4.159, 5.885, 7.848], [8.142, 3.76, 7.726], [2.794, 3.078, 9.096], [10.222, 2.972, 12.55], [1.986, 4.801, 11.644], [0.294, 7.396, 12.214], [8.94, 2.442, 7.126], [2.239, 0.499, 6.411], [9.228, 8.556, 7.068], [8.087, 7.658, 6.299], [5.133, 6.892, 8.691], [8.111, 5.044, 6.701], [3.501, 2.99, 6.263], [4.367, 2.756, 9.296], [4.866, 2.257, 6.753], [10.318, 1.875, 11.384], [2.849, 6.98, 5.905], [6.834, 4.766, 10.894], [3.508, 9.333, 8.586], [3.264, 0.193, 7.692], [6.653, 6.576, 8.243], [2.259, 8.384, 8.123], [7.374, 7.388, 10.844], [1.046, 6.129, 11.492], [1.202, 3.69, 12.525], [4.405, 9.935, 11.614], [0.204, 7.961, 6.611], [2.408, 4.301, 10.15], [7.552, 2.183, 10.829], [5.744, 6.03, 12.772], [4.777, 8.643, 12.383], [9.914, 2.407, 14.027], [8.663, 4.085, 9.237], [6.846, 0.785, 10.386], [3.644, 9.608, 10.155], [9.753, 8.116, 11.197], [4.594, 5.161, 13.557], [1.847, 1.885, 9.604], [10.193, 7.02, 13.655], [9.102, 10.183, 6.816], [2.8, 1.732, 5.48], [9.939, 0.973, 9.045], [10.37, 8.151, 23.093], [5.126, 0.064, 19.836], [8.659, 2.78, 19.65], [6.87, 2.903, 23.095], [1.743, 5.342, 19.664], [1.623, 4.196, 23.467], [3.37, 1.428, 21.706], [3.406, 7.624, 17.76], [10.368, 9.402, 21.509], [3.37, 2.902, 23.093], [5.141, 1.36, 18.032], [10.322, 9.167, 19.434], [10.362, 2.548, 17.799], [8.575, 6.589, 18.07], [8.62, 1.757, 23.52], [3.37, 6.679, 21.708], [6.871, 6.678, 21.707], [8.618, 9.446, 23.467], [8.62, 5.566, 21.995], [8.554, 0.068, 19.834], [10.371, 6.68, 21.704], [1.619, 1.755, 23.518], [1.588, 1.295, 18.16], [8.524, 8.038, 19.575], [2.344, 3.54, 15.287], [10.374, 3.921, 19.359], [3.37, 8.152, 23.095], [5.119, 1.756, 23.519], [10.351, 0.026, 17.985], [4.266, 5.717, 15.056], [10.369, 1.429, 21.707], [3.199, 2.64, 17.72], [10.307, 7.794, 17.948], [5.12, 7.006, 23.519], [5.174, 6.572, 18.245], [6.869, 9.401, 21.511], [10.369, 4.153, 21.513], [6.984, 2.526, 17.806], [6.815, 9.197, 19.38], [8.637, 1.324, 18.152], [6.871, 8.151, 23.094], [1.633, 8.071, 19.55], [10.361, 5.266, 17.829], [5.116, 4.196, 23.468], [8.616, 4.198, 23.469], [6.848, 5.281, 17.879], [6.87, 1.429, 21.708], [4.982, 2.166, 16.104], [8.622, 7.005, 23.52], [5.12, 0.315, 21.994], [5.1, 8.024, 19.66], [1.645, 0.064, 19.847], [3.37, 4.152, 21.51], [3.345, 3.912, 19.371], [6.923, 3.892, 19.358], [1.618, 0.316, 21.992], [5.076, 5.322, 19.854], [5.12, 5.566, 21.995], [5.119, 9.446, 23.468], [8.618, 0.317, 21.994], [6.869, 4.151, 21.512], [3.786, 5.033, 17.588], [3.378, 9.179, 19.361], [1.618, 9.446, 23.466], [1.615, 2.774, 19.646], [8.632, 5.31, 19.802], [3.37, 9.4, 21.51], [10.37, 2.902, 23.095], [1.481, 6.706, 18.018], [1.619, 5.566, 21.995], [1.618, 7.006, 23.52], [5.105, 2.79, 19.488], [6.782, 7.789, 17.747], [7.022, 2.453, 15.197], [3.247, 7.748, 15.295], [3.942, 3.796, 15.989], [0.218, 3.954, 15.9], [4.871, 3.626, 14.001], [6.807, 0.017, 17.818], [10.34, 0.582, 15.061], [3.291, 7.346, 11.434], [3.398, 0.071, 17.886], [2.98, 2.08, 13.653], [8.723, 0.983, 15.969], [7.772, 9.144, 16.124], [9.085, 3.992, 11.955], [1.16, 6.986, 15.892], [1.291, 1.036, 16.016]]}, "structure_after_r2SCAN": {"cell_angstrom": [10.5, 10.5, 29.0], "elements": "O O Si O O O O O O O Si O O O Si Si O O Si Si O O Si Si O O Si O Si Si O Si Si Si Si Si O Si Si O Si O Si O O O O O Si O O O O O O Si O O O O O O O Si O O Si O O O O O Hf O O Hf O O O O O Hf Hf Hf O Hf O O O O Hf O O O Hf O O Hf Hf O O O O O O O Hf O O O Hf Hf Hf O O O O O O O O Hf O O O Hf Hf Hf O Hf O Hf O O Hf O O O O Hf Hf Hf O O O Na Na Ta Na O O Ta Na O Na O Na O O O", "tags": "0101110100101101000010010111110001110000000001010000111101111101111110002112122122111122222122111122112112122111211221212211211212222112112212211111111111111111", "positions_angstrom": [[8.918, 8.432, 8.659], [3.044, 0.318, 12.354], [9.775, 1.052, 7.425], [7.825, 10.044, 10.451], [9.826, 9.345, 14.933], [5.546, 0.574, 11.357], [4.837, 8.443, 8.257], [1.548, 8.532, 12.512], [6.283, 1.078, 8.873], [0.777, 1.049, 6.838], [6.336, 6.327, 11.203], [5.702, 6.305, 5.828], [0.993, 10.298, 10.777], [5.006, 6.63, 10.262], [7.134, 6.383, 6.701], [1.539, 10.158, 12.292], [3.78, 4.45, 5.574], [2.109, 9.531, 5.713], [1.842, 8.138, 6.554], [5.511, 2.351, 8.227], [8.682, 7.1, 15.65], [2.535, 3.349, 7.527], [4.111, 5.93, 6.224], [8.013, 3.784, 10.706], [6.579, 3.515, 8.004], [0.667, 0.401, 13.364], [0.534, 1.204, 10.175], [3.355, 5.427, 12.312], [10.033, 7.702, 15.01], [8.474, 8.556, 10.224], [4.159, 5.885, 7.848], [8.142, 3.76, 7.726], [2.794, 3.078, 9.096], [10.23, 3.124, 12.495], [2.012, 4.939, 11.534], [0.308, 7.504, 12.104], [8.94, 2.442, 7.126], [2.239, 0.499, 6.411], [9.228, 8.556, 7.068], [8.087, 7.658, 6.299], [5.133, 6.892, 8.691], [8.111, 5.044, 6.701], [3.501, 2.99, 6.263], [4.367, 2.756, 9.296], [4.866, 2.257, 6.753], [10.312, 2.026, 11.321], [2.849, 6.98, 5.905], [6.795, 4.827, 10.833], [3.508, 9.333, 8.586], [3.264, 0.193, 7.692], [6.653, 6.576, 8.243], [2.259, 8.384, 8.123], [7.408, 7.462, 10.795], [1.114, 6.302, 11.329], [1.157, 3.909, 12.413], [4.331, 10.029, 11.644], [0.204, 7.961, 6.611], [2.407, 4.351, 10.066], [7.5, 2.24, 10.842], [5.829, 6.254, 12.722], [4.647, 8.771, 12.5], [9.932, 2.583, 13.962], [8.663, 4.085, 9.237], [6.824, 0.83, 10.398], [3.634, 9.617, 10.16], [9.803, 8.253, 11.092], [4.604, 5.444, 13.424], [1.856, 1.886, 9.581], [10.06, 7.089, 13.446], [9.102, 10.183, 6.816], [2.8, 1.732, 5.48], [9.939, 0.973, 9.045], [10.159, 8.576, 22.683], [4.925, 0.447, 19.45], [8.42, 3.176, 19.228], [6.659, 3.328, 22.685], [1.544, 5.755, 19.32], [1.412, 4.622, 23.057], [3.159, 1.853, 21.296], [3.196, 8.027, 17.378], [10.157, 9.828, 21.099], [3.159, 3.327, 22.683], [4.936, 1.711, 17.698], [10.11, 9.582, 18.986], [10.151, 2.887, 17.408], [8.358, 6.959, 17.71], [8.409, 2.183, 23.11], [3.159, 7.104, 21.298], [6.66, 7.103, 21.297], [8.407, 9.872, 23.057], [8.409, 5.991, 21.585], [8.414, 0.474, 19.384], [10.16, 7.106, 21.294], [1.408, 2.181, 23.108], [1.415, 1.707, 17.788], [8.326, 8.442, 19.191], [2.23, 3.911, 14.941], [10.149, 4.286, 18.98], [3.159, 8.577, 22.685], [4.909, 2.181, 23.109], [10.14, 0.349, 17.334], [4.151, 6.065, 14.846], [10.158, 1.854, 21.297], [3.024, 3.027, 17.395], [10.098, 8.158, 17.56], [4.91, 7.431, 23.109], [4.959, 6.964, 17.834], [6.658, 9.827, 21.101], [10.158, 4.578, 21.103], [6.739, 2.922, 17.38], [6.615, 9.57, 18.984], [8.381, 1.721, 17.726], [6.66, 8.576, 22.684], [1.413, 8.483, 19.168], [10.182, 5.625, 17.483], [4.905, 4.622, 23.058], [8.406, 4.623, 23.059], [6.616, 5.659, 17.478], [6.659, 1.854, 21.298], [4.656, 2.332, 15.746], [8.411, 7.431, 23.11], [4.909, 0.741, 21.584], [4.902, 8.413, 19.255], [1.34, 0.468, 19.418], [3.159, 4.577, 21.1], [3.141, 4.324, 19.022], [6.693, 4.292, 18.964], [1.408, 0.742, 21.582], [4.873, 5.735, 19.454], [4.909, 5.992, 21.585], [4.908, 9.871, 23.058], [8.408, 0.742, 21.584], [6.659, 4.576, 21.102], [3.528, 5.425, 17.257], [3.174, 9.542, 18.974], [1.407, 9.872, 23.056], [1.401, 3.191, 19.265], [8.407, 5.701, 19.408], [3.159, 9.826, 21.1], [10.159, 3.327, 22.685], [1.291, 7.073, 17.686], [1.408, 5.992, 21.585], [1.408, 7.431, 23.11], [4.903, 3.189, 19.123], [6.583, 8.173, 17.35], [6.752, 2.779, 14.911], [3.037, 8.032, 14.869], [3.784, 4.112, 15.72], [0.059, 4.352, 15.54], [4.935, 3.953, 13.92], [6.588, 0.394, 17.441], [10.191, 0.76, 15.077], [3.252, 7.504, 11.342], [3.194, 0.452, 17.55], [2.892, 1.765, 14.167], [8.442, 1.277, 15.612], [7.427, 9.444, 15.625], [9.037, 4.1, 11.925], [0.992, 7.258, 15.589], [1.302, 1.362, 15.733]]}, "run_times": ["melt and quench of 2 cells with the learned potential PET-MAD, 64 runs (160 atoms): 1,994 to 6,026 s each on 4 vCPUs (AMD EPYC, Intel Xeon).", "r²SCAN relaxation, 127 runs (160 atoms): 106 to 1,113 s each on 16 vCPUs (AMD EPYC, Intel Xeon).", "HSE06 single point, 4 runs (160 atoms): 590 to 739 s each on 16 vCPUs (AMD EPYC, Intel Xeon)."]}